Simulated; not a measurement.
{"formula": "Co(CH4N2S)2(SCN)2", "space_group": "P-1", "property": "effective masses", "method": {"name": "r²SCAN+rVV10 without spin–orbit coupling or phonons, as the bare bands' conductivity masses, averaged over each edge's carriers at 300 K", "program": "The DFT code and BoltzTraP2 26.3.1", "known_error": "We have no test on magnets or on bands as narrow as its electrons' and holes', whose masses depend strongly on the functional, and whose real carriers often hop as small polarons."}, "notes": ["A carrier's mass is the harmonic mean over directions.", "The distance to the next band is the least at one k-point, among the states within 0.1 eV of the edge.", "The moments are held in their order, which a real crystal may have lost at 300 K. Another order, even of nearly the same energy, can halve or double a heavy mass.", "Values are capped at 50 mₑ. A heavier mass is only rough, and the interpolation's noise can make it far too light.", "The remaining notes are on the crystal's structure and ground state.", "Without a U, the gap in r²SCAN+rVV10 of a compound with moments on an open d shell can be several times too narrow.", "r²SCAN+rVV10 can choose the wrong magnetic order, or give one to a crystal that really has none."], "caution": "Some of these results are doubtful; see the notes after them.", "structure": {"cell": {"a": 3.785, "b": 7.47, "c": 10.063, "alpha": 92.1, "beta": 98.39, "gamma": 105.64}, "sites": [["Co", "1a", 0, 0, 0], ["C", "2i", 0.0587, 0.1799, 0.2902], ["C", "2i", 0.4744, 0.7036, 0.1946], ["N", "2i", 0.0954, 0.099, 0.1926], ["N", "2i", 0.4174, 0.4496, 0.7901], ["N", "2i", 0.4386, 0.8031, 0.3003], ["H", "2i", 0.3649, 0.4969, 0.6981], ["H", "2i", 0.3603, 0.9213, 0.2857], ["H", "2i", 0.4026, 0.5298, 0.8717], ["H", "2i", 0.5185, 0.7724, 0.3957], ["S", "2i", 0.0092, 0.2908, 0.424], ["S", "2i", 0.383, 0.7713, 0.0328]], "relaxed_in": "r²SCAN+rVV10", "starting_structure": "a measured one from the Crystallography Open Database"}, "values": {"electron_mass_mₑ": 31, "electron_masses_by_direction_mₑ": {"at 9° from c": 14, "at 15° from the normal to the ac plane": 48, "at 16° from a": "over 50"}, "electron_density_of_states_mass_mₑ": 16, "effective_density_of_conduction_states_at_300_K_per_cm3": 1.7e+21, "distance_to_the_next_conduction_band_of_its_spin_eV": 0.73, "hole_mass_mₑ": 5.0, "hole_masses_by_direction_mₑ": {"at 9° from a": 2.5, "at 11° from the normal to the ab plane": 6.0, "at 12° from the normal to the ac plane": 25}, "hole_density_of_states_mass_mₑ": 6.2, "effective_density_of_valence_states_at_300_K_per_cm3": 3.9e+20, "distance_to_the_next_valence_band_of_its_spin_eV": 0.03}, "ground_state": {"method": "r²SCAN+rVV10", "program": "dft", "energy_above_hull_meV_per_atom": 109, "magnetic_order": "antiferromagnetic"}, "notes_on_the_results": {"notes": ["Electrons: 14.2 mₑ at 9° from c, 47.7 at 15° from the normal to the ac plane and 200 at 16° from a, with a harmonic mean of 31.1. Their density-of-states mass, with all bands and valleys, is 16.4 mₑ. At the edge's own wavevector, the next band of its spin lies 0.92 eV higher. Among the states within 0.1 eV of the edge, that vertical distance falls to about 0.73 eV.", "The gap of these bands, 1.37 eV, is well under HSE06's, 3.37, but HSE06 can overstate the gaps of such compounds, so either may be the nearer.", "The magnetic cell is twice as large as the crystal's primitive cell. That folds the bands, so the next band can be the same one, brought from another wavevector."]}, "run_times": {"this_property": ["r²SCAN+rVV10 single point with band energies, 6 runs (46 atoms, 80 k-points, spin-polarised): from 34 s (bands at 2 k-points) to 6.3 min (bands at 297 k-points) on 16 vCPUs, summing to 13 min.", "BoltzTraP2, band interpolation and Boltzmann transport (46 atoms, 10 bands, 455 irreducible k-points): 5 s on 4 vCPUs (AMD EPYC).", "Together these used 3.6 vCPU-hours."]}}